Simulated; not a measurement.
{"formula": "MgMnPdPt", "space_group": "I-4m2", "property": "relaxed structure and formation energy", "method": {"name": "r²SCAN", "program": "our DFT code", "known_error": "On magnetic metals in our tests, it missed measured formation enthalpies by 0.08 eV per atom and volumes by 2% on average. Its competing phases and elements may have used any of our builds. Put on one zero, their energies agreed within 0.13 meV per atom in nine of ten, but about one magnetic run in fifty ended in another state."}, "notes": ["A learned potential took the relaxation's first steps, and DFT finished it. No distortion of lower symmetry was looked for, except any that an order of spins or orbitals brings, so the crystal may be unstable against one.", "The values with spin–orbit coupling rest on a further run, with no atom moved and the spins started along c. All the others leave it out. In our tests on six compounds, our DFT code and VASP differed by 0.01 eV per atom on average in the coupling's effect on the formation energy.", "The hull is built from a list of measured and predicted phases of these elements, in the same method. Most of those were relaxed by a learned potential and then loosely by DFT, which in a few left the potential's cell as it was.", "In our tests the cohesive energies of 22 transition metals missed by 0.4 eV per atom on average, and a compound carries its elements' errors in proportion.", "The states at the Fermi level are averaged over about 0.1 eV.", "Our list of phases has no other structure of this formula, so none was compared.", "r²SCAN can give a metal moments that are too large, or that the real one lacks, and can choose the wrong order."], "caution": "Some of these results are doubtful; see the notes after them.", "values": {"formation_energy_eV_per_atom": -0.722, "energy_above_hull_meV_per_atom": 24, "cohesive_energy_eV_per_atom": 4.4, "band_gap_eV": 0.0, "states_at_fermi_level_per_eV_per_atom": 0.22, "unenhanced_sommerfeld_coefficient_mJ_per_K2_per_mol_of_atoms": 0.51, "density_g_per_cm3": 10.41, "volume_Å3_per_atom": 15.18, "magnetic_order": "antiferromagnetic", "kind_of_order_is_decided_in_this_method": true, "net_moment_μB_per_formula_unit": 0.0, "formation_energy_with_spin_orbit_eV_per_atom": -0.704, "band_gap_with_spin_orbit_eV": 0.0, "states_at_fermi_level_with_spin_orbit_per_eV_per_atom": 0.23, "dimensions_of_bonding": 3, "is_polar": false, "nearest_neighbours_Å": {"Mg–Pd": 2.72, "Mg–Pt": 2.72, "Mn–Pd": 2.72}, "neighbours": {"Mg": "4 Pd at 2.72 Å, 4 Pt at 2.72 Å and 4 Mn at 2.96 Å [cuboctahedron]", "Mn": "4 Pd at 2.72 Å, 4 Pt at 2.72 Å and 4 Mg at 2.96 Å [cuboctahedron]", "Pd": "4 Mg at 2.72 Å, 4 Mn at 2.72 Å and 4 Pt at 2.96 Å [cuboctahedron]", "Pt": "4 Mg at 2.72 Å, 4 Mn at 2.72 Å and 4 Pd at 2.96 Å [cuboctahedron]"}, "lowest_mixture_of_other_formulas": [{"formula": "Mg2PdPt", "space_group": "I4/mmm", "share_of_atoms": 0.5, "formation_energy_eV_per_atom": -0.829, "structure_is_from": "OQMD"}, {"formula": "Mn2PdPt", "space_group": "I4/mmm", "share_of_atoms": 0.5, "formation_energy_eV_per_atom": -0.663, "structure_is_from": "the Materials Project"}], "energy_above_that_mixture_meV_per_atom": 24}, "structure": {"cell": {"a": 4.19, "c": 6.917}, "sites": [["Mg", "2a", 0, 0, 0], ["Mn", "2b", 0, 0, 0.5], ["Pd", "2c", 0, 0.5, 0.25], ["Pt", "2d", 0, 0.5, 0.75]], "relaxed_in": "r²SCAN", "before_relaxation": {"source": "a calculated one from the Open Quantum Materials Database", "space_group": "F-43m", "cell": {"a": 6.271}, "sites": [["Mg", "4a", 0, 0, 0], ["Mn", "4b", 0.5, 0.5, 0.5], ["Pd", "4c", 0.25, 0.25, 0.25], ["Pt", "4d", 0.75, 0.75, 0.75]]}}, "notes_on_the_results": {"notes": ["The crystal's relaxation began in space group F-43m with 4 atoms in the primitive cell, and didn't keep that symmetry.", "The formation energy is relative to hcp Mg, antiferromagnetic δ-Mn (lower in r²SCAN than its usual form), fcc Pd (ferromagnetic in r²SCAN, unlike the real metal; the moments lower that metal by about 10 meV per Pd atom) and fcc Pt.", "Against the structure on which the magnetic orders were first compared, the lowest one's relaxation strains the crystal by up to 10.2%.", "Its electrons could fill whole bands, but these overlap the next by at least 1.23 eV."]}, "run_times": {"relaxation_and_ground_state": ["The learned potential PET-OMat, first guess at the structure, which DFT may not use (4 atoms): 11 s on 4 vCPUs (AMD EPYC).", "Our DFT code, r²SCAN single point, 8 runs (spin-polarised): from 6 s (4 atoms, 5×5×5 k-mesh) to 41 s (8 atoms, 720 k-points) on 4 vCPUs (AMD EPYC), summing to 2.6 min.", "Our DFT code, r²SCAN single point (16 atoms, 256 k-points, spin-polarised, light settings): 16 s on 16 vCPUs (AMD EPYC).", "Our DFT code, r²SCAN relaxation (4 atoms, 9×9×9 k-mesh, spin-polarised, 4 steps): 11 s on 4 vCPUs (AMD EPYC).", "Our DFT code, r²SCAN relaxation, 4 runs (spin-polarised): from 7 s (8 atoms, 300 k-points, 5 steps) to 20 s (8 atoms, 294 k-points, 9 steps) on 16 vCPUs (AMD EPYC), summing to 53 s.", "Our DFT code, r²SCAN single point with band energies (8 atoms, 720 k-points, bands at 186 k-points, spin-polarised): 24 s on 16 vCPUs (AMD EPYC).", "Our DFT code, r²SCAN single point with density of states (8 atoms, 245 k-points, 1,960-point k-mesh for the density of states, spin-polarised): 17 s on 16 vCPUs (AMD EPYC).", "Our DFT code, r²SCAN+SOC single point with density of states (8 atoms, 245 k-points, 1,960-point k-mesh for the density of states): 27 s on 16 vCPUs (AMD EPYC).", "Together these used 48 vCPU-minutes."]}}